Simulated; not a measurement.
{"formula": "LaZnTl", "space_group": "P6_3/mmc", "property": "relaxed structure and formation energy", "method": {"name": "r²SCAN", "program": "our DFT code", "known_error": "On alloys and other crystals with few anions or none in our tests, it missed measured formation enthalpies by 0.05 eV per atom and volumes by 1.5% on average. Its competing phases and elements may have used one too. Put on one zero, their energies agreed within 0.13 meV per atom in nine of ten, but about one magnetic run in fifty ended in another state."}, "notes": ["A learned potential took the relaxation's first steps, and DFT finished it. No distortion of lower symmetry was looked for, except any that an order of spins or orbitals brings, so the crystal may be unstable against one.", "The values with spin–orbit coupling rest on a further run, with no atom moved and the spins started along c. All the others leave it out. In our tests on six compounds, our DFT code and VASP differed by 0.01 eV per atom on average in the coupling's effect on the formation energy.", "The hull is built from a list of measured and predicted phases of these elements, in the same method. Most of those were relaxed by a learned potential and then loosely by DFT, which in a few left the potential's cell as it was.", "Without spin–orbit coupling, which lowers free atoms of Tl, Pb, Bi and Po, the cohesive energy is too high.", "The states at the Fermi level are averaged over about 0.1 eV.", "The formation energy is relative to double hcp La, hcp Zn and hcp Tl.", "A real form can lie above another if it is made at high pressure or temperature. DFT can also misrank two forms, as r²SCAN puts rutile above anatase, and hcp Co above bcc."], "caution": "Some of these results are doubtful; see the notes after them.", "values": {"formation_energy_eV_per_atom": -0.455, "energy_above_hull_meV_per_atom": 45, "cohesive_energy_eV_per_atom": 2.95, "band_gap_eV": 0.0, "states_at_fermi_level_per_eV_per_atom": 0.31, "unenhanced_sommerfeld_coefficient_mJ_per_K2_per_mol_of_atoms": 0.74, "density_g_per_cm3": 8.63, "volume_Å3_per_atom": 26.21, "magnetic_order": "ferromagnetic", "kind_of_order_is_decided_in_this_method": false, "formation_energy_with_spin_orbit_eV_per_atom": -0.496, "band_gap_with_spin_orbit_eV": 0.0, "states_at_fermi_level_with_spin_orbit_per_eV_per_atom": 0.33, "dimensions_of_bonding": 3, "is_polar": false, "nearest_neighbours_Å": {"Zn–Tl": 2.75, "La–Zn": 3.4}, "neighbours": {"La": "6 Zn at 3.40 Å, 6 Tl at 3.40 Å and 2 La at 4.00 Å", "Zn": "3 Tl at 2.75 Å and 6 La at 3.40 Å", "Tl": "3 Zn at 2.75 Å and 6 La at 3.40 Å"}, "lowest_mixture_of_other_formulas": [{"formula": "La3Tl5", "space_group": "Cmcm", "share_of_atoms": 0.533, "formation_energy_eV_per_atom": -0.544, "structure_is_from": "the Materials Project"}, {"formula": "LaZn2", "space_group": "Imma", "share_of_atoms": 0.3, "formation_energy_eV_per_atom": -0.4, "structure_is_from": "the Materials Project"}, {"formula": "LaZn4", "space_group": "Cmcm", "share_of_atoms": 0.167, "formation_energy_eV_per_atom": -0.372, "structure_is_from": "the Materials Project"}], "energy_above_that_mixture_meV_per_atom": 17}, "structure": {"cell": {"a": 4.763, "c": 8.003}, "sites": [["La", "2a", 0, 0, 0], ["Zn", "2c", "1/3", "2/3", 0.25], ["Tl", "2d", "1/3", "2/3", 0.75]], "relaxed_in": "r²SCAN", "before_relaxation": {"source": "a calculated one from the Materials Project", "space_group": "P6_3/mmc", "cell": {"a": 4.848, "c": 7.854}, "sites": [["La", "2a", 0, 0, 0], ["Zn", "2c", "1/3", "2/3", 0.25], ["Tl", "2d", "1/3", "2/3", 0.75]]}}, "notes_on_the_results": {"notes": ["Its moments are too faint for the states to be ranked, so the kind of order isn't decided.", "The crystal lies 45 meV per atom above another structure of this formula, one from OQMD in space group P6_3mc. That structure has a formation energy of −0.500 eV per atom and 26.0 Å³ per atom, and is listed with 6 atoms in its primitive cell. On its own mesh of k-points, that structure's gap is zero in r²SCAN.", "The relaxed crystal is itself among the listed phases, one from the Materials Project, and the Materials Project or the COD lists a sample in its space group.", "DFT often gives a metal weak moments that the real one lacks, so this one's may not be real."]}, "run_times": {"relaxation_and_ground_state": ["Our DFT code, r²SCAN single point, 8 runs: from 7 s (6 atoms, 320 k-points, light settings) to 64 s (6 atoms, 320 k-points, spin-polarised, light settings) on 4 vCPUs (AMD EPYC), summing to 3.3 min.", "Our DFT code, r²SCAN single point, 2 runs (12 atoms, 160 k-points, spin-polarised, light settings): 11 to 12 s each on 16 vCPUs (AMD EPYC).", "Our DFT code, r²SCAN relaxation (6 atoms, 320 k-points, spin-polarised, 4 steps): 10 s on 16 vCPUs (AMD EPYC).", "Our DFT code, r²SCAN single point with band energies (6 atoms, 726 k-points, bands at 128 k-points, spin-polarised): 21 s on 16 vCPUs (AMD EPYC).", "Our DFT code, r²SCAN single point with density of states (6 atoms, 144 k-points, 1,152-point k-mesh for the density of states, spin-polarised): 42 s on 4 vCPUs (AMD EPYC).", "Our DFT code, r²SCAN+SOC single point with density of states (6 atoms, 144 k-points, 1,152-point k-mesh for the density of states): 2.5 min on 16 vCPUs (Intel Xeon).", "Together these used 70 vCPU-minutes."]}}